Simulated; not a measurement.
{"formula": "Ta3NbFe2", "space_group": "P4/mmm", "property": "relaxed structure and formation energy", "method": {"name": "r²SCAN", "program": "dft", "known_error": "On magnetic metals in our tests, it missed measured formation enthalpies by 0.08 eV per atom and volumes by 2% on average. Its competing phases and elements may have used any of our builds. Put on one zero, their energies agreed within 0.13 meV per atom in nine of ten, but about one magnetic run in fifty ended in another state."}, "notes": ["A learned potential took the relaxation's first steps, and DFT finished it. No distortion of lower symmetry was looked for, except any that an order of spins or orbitals brings, so the crystal may be unstable against one.", "The values with spin–orbit coupling rest on a further run, with no atom moved and the spins started along c. All the others leave it out.", "The hull is built from a list of measured and predicted phases of these elements, in the same method. Most of those were relaxed by a learned potential and then loosely by DFT, which in a few left the potential's cell as it was.", "In our tests the cohesive energies of 22 transition metals missed by 0.4 eV per atom on average, and a compound carries its elements' errors in proportion.", "The states at the Fermi level are averaged over about 0.1 eV.", "A label such as Ta1 counts that element's sites, in the structure's order.", "The formation energy is relative to bcc Ta, bcc Nb and ferromagnetic bcc Fe.", "Our list of phases has no other structure of this formula, so none was compared.", "r²SCAN puts the magnetic metals Cr, Fe and Co too low in energy beside many of their compounds, so one that has been made can seem unstable, most of all where that element is among its competing phases. In our tests, the formation energies of CoSb, Co₂P, Zr₂Co, HfCo₂, FeGe, FeSi and Cr₃Si lay about 0.1 to 0.2 eV per atom above measured ones, but those of Pt's alloys with Cr or Fe (CrPt₃, FePt, FePt₃ and Fe₃Pt) lay about as far below.", "r²SCAN can give a metal moments that are too large, or that the real one lacks, and can choose the wrong order."], "caution": "Some of these results are doubtful; see the notes after them.", "structure": {"cell": {"a": 3.138, "c": 9.565}, "sites": [["Ta", "1a", 0, 0, 0], ["Ta", "2g", 0, 0, 0.3159], ["Nb", "1d", 0.5, 0.5, 0.5], ["Fe", "2h", 0.5, 0.5, 0.158]], "relaxed_in": "r²SCAN", "before_relaxation": {"source": "a calculated one from the Alexandria database", "space_group": "P4/mmm", "cell": {"a": 3.151, "c": 9.518}, "sites": [["Ta", "1a", 0, 0, 0], ["Ta", "2g", 0, 0, 0.3164], ["Nb", "1d", 0.5, 0.5, 0.5], ["Fe", "2h", 0.5, 0.5, 0.1557]]}}, "values": {"formation_energy_eV_per_atom": 0.006, "energy_above_hull_meV_per_atom": 72, "cohesive_energy_eV_per_atom": 6.6, "band_gap_eV": 0.0, "states_at_fermi_level_per_eV_per_atom": 0.69, "unenhanced_sommerfeld_coefficient_mJ_per_K2_per_mol_of_atoms": 1.62, "density_g_per_cm3": 13.18, "volume_Å3_per_atom": 15.7, "magnetic_order": "antiferromagnetic", "kind_of_order_is_decided_in_this_method": false, "net_moment_μB_per_formula_unit": 0.0, "formation_energy_with_spin_orbit_eV_per_atom": -0.003, "band_gap_with_spin_orbit_eV": 0.0, "states_at_fermi_level_with_spin_orbit_per_eV_per_atom": 0.69, "dimensions_of_bonding": 3, "is_polar": false, "nearest_neighbours_Å": {"Ta–Fe": 2.68, "Ta–Nb": 2.83}, "neighbours": {"Ta1": "8 Fe at 2.68 Å and 6 Ta (2 at 3.02 and 4 at 3.14 Å)", "Ta2": "4 Fe at 2.68 Å, 4 Nb at 2.83 Å and 6 Ta (1 at 3.02, 4 at 3.14 and 1 at 3.52 Å)", "Nb": "8 Ta at 2.83 Å and 4 Nb at 3.14 Å", "Fe": "8 Ta at 2.68 Å and 5 Fe (1 at 3.02 and 4 at 3.14 Å)"}, "shortest_distances_of_other_pairs_Å": {"Nb–Fe": 3.27}, "lowest_mixture_of_other_formulas": [{"formula": "Ta7Fe6", "space_group": "R-3m", "share_of_atoms": 0.722, "formation_energy_eV_per_atom": -0.089, "structure_is_from": "the Materials Project"}, {"formula": "Ta2Nb3", "space_group": "C2/m", "share_of_atoms": 0.278, "formation_energy_eV_per_atom": -0.005, "structure_is_by_analogy": true}], "energy_above_that_mixture_meV_per_atom": 72}, "notes_on_the_results": {"notes": ["The magnetic order is undecided, since the lowest states are too close to rank with confidence."]}, "run_times": {"relaxation_and_ground_state": ["The learned potential PET-OMat, first guess at the structure, which DFT may not use (6 atoms): 9 s on 4 vCPUs (AMD EPYC).", "r²SCAN single point, 4 runs (6 atoms, spin-polarised): from 7 s (100 k-points) to 29 s (392 k-points, light settings) on 4 vCPUs (AMD EPYC), summing to 77 s.", "r²SCAN relaxation, 3 runs (spin-polarised): from 13 s (6 atoms, 392 k-points, 6 steps) to 26 s (12 atoms, 484 k-points, 5 steps) on 16 vCPUs (AMD EPYC), summing to 56 s.", "r²SCAN single point, 16 runs: from 6 s (6 atoms, 486 k-points, light settings) to 20 s (12 atoms, 242 k-points, spin-polarised, light settings) on 4 vCPUs (AMD EPYC), summing to 3.9 min.", "r²SCAN single point, 7 runs (spin-polarised): from 13 s (12 atoms, 256 k-points, light settings) to 28 s (24 atoms, 128 k-points, light settings) on 16 vCPUs, summing to 2.2 min.", "r²SCAN single point with band energies (12 atoms, 484 k-points, bands at 147 k-points, spin-polarised): 27 s on 16 vCPUs (AMD EPYC).", "r²SCAN single point with density of states (12 atoms, 98 k-points, 784-point k-mesh for the density of states, spin-polarised): 11 s on 16 vCPUs (AMD EPYC).", "r²SCAN+SOC single point with density of states (12 atoms, 98 k-points, 784-point k-mesh for the density of states): 39 s on 16 vCPUs (AMD EPYC).", "Together these used 91 vCPU-minutes."]}}